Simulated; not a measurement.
{"formula": "Rb2WSe4", "space_group": "Pnma", "property": "large polarons", "method": {"name": "r²SCAN+rVV10, by Fröhlich's model and Feynman's solution of it, from the band masses, the Born charges and the vibrations at Γ, with the response to a field in r²SCAN", "program": "dft", "known_error": "In our tests on six simple semiconductors and halides, the electrons' coupling lay within 20% of the value that follows from measurements in five (listed by Devreese, arXiv:cond-mat/0004497) and was half of it in CuCl (whose measured phonon we took from memory), and holes, edges of d or f bands and compounds of Pb, Bi or Po weren't tested."}, "notes": ["Spin–orbit coupling is left out. Where an edge is made of the levels of W or Se, other than s levels, it can change that carrier's mass severalfold, and the other values change with the mass.", "Masses are in electron masses, at the polar phonons' energy from each band edge, and α is the Fröhlich coupling. The model leaves out short-range forces, which can trap a carrier whatever its α.", "The remaining notes are on the crystal's structure and ground state.", "The gap in r²SCAN+rVV10 is typically 20 to 30% too narrow, by our tests."], "caution": "Some of these results are doubtful; see the notes after them.", "structure": {"cell": {"a": 9.983, "b": 7.243, "c": 12.764}, "sites": [["Rb", "4c", 0.0455, 0.25, 0.1593], ["Rb", "4c", 0.3393, 0.25, 0.8883], ["W", "4c", 0.2493, 0.25, 0.5722], ["Se", "4c", 0.2139, 0.25, 0.3929], ["Se", "4c", 0.4775, 0.25, 0.612], ["Se", "8d", 0.1481, 0.5071, 0.644]], "relaxed_in": "r²SCAN+rVV10", "starting_structure": "a calculated one from the Materials Project"}, "values": {"electron_frohlich_coupling": null, "electron_polaron_binding_meV": null, "electron_polaron_mass_m_e": null, "hole_frohlich_coupling": null, "hole_polaron_binding_meV": null, "hole_polaron_mass_m_e": null, "mean_longitudinal_polar_phonon_meV": null}, "ground_state": {"method": "r²SCAN+rVV10", "program": "dft", "energy_above_hull_meV_per_atom": 0, "magnetic_order": "none"}, "notes_on_the_results": {"notes": ["A polar vibration is so soft that the coupling depends on small errors in the forces. The lowest polar one lies at 26 cm⁻¹, and its kinetic energy is 47% Se, 28% W and 25% Rb. Adding (2.5 meV)² to the square of each vibration's energy changes the coupling by more than our limit of 8%.", "ε∞ is 4.67 and ε₀ is 7.43, and 1/ε∞ − 1/ε₀, as a mean over directions, is 0.0792. The longitudinal polar modes that screen most lie between 7 and 40 meV. One mean stands for them only roughly. Of all this, only ε∞ counts as a value.", "Electrons, at Γ: the conductivity mass is 0.92, and α uses ⟨√m⟩² = 0.98. Summed over the polar modes, α is 2.65, and with a mean phonon of 13 meV the length √(ħ/2mω) is 17.2 Å. The polaron is bound by 35.9 meV, and its mass is 1.7. None of these numbers for the electrons counts as a value, since they rest on that soft vibration.", "Holes, at Γ: the conductivity mass is 1.1, and α uses ⟨√m⟩² = 1.3. Summed over the polar modes, α is 3.01, and with a mean phonon of 13 meV the length √(ħ/2mω) is 15.2 Å. The polaron is bound by 40.9 meV, and its mass is 2.6. With the band's anisotropy, the coupling is taken to add to the polaron's mass as α = 3.78 would in a round band. By direction and band, the masses run from about 0.52 to 2.4 or more, so one mass stands for them only roughly. None of these numbers for the holes counts as a value, since they rest on that soft vibration."]}, "run_times": {"this_property": ["r²SCAN+rVV10 finite-difference Γ-point phonons with their ground state (28 atoms, 24 k-points): 5.6 min on 16 vCPUs (AMD EPYC).", "r²SCAN DFPT permittivity and Born charges with their ground state (28 atoms, 24 k-points, further k-points of its own for the field's response): 6 s on one H100 GPU.", "r²SCAN+rVV10 single point with band energies (28 atoms, 12 k-points, bands at 56 k-points): 28 s on 16 vCPUs (AMD EPYC).", "Together these used 97 vCPU-minutes and 6 s of an H100."]}}